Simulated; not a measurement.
{"formula": "Co3Se4O10Cl2", "space_group": "C2/m", "property": "surface energy and band edges", "of": {"face": "(0 1 0)", "termination": "half a plane of CoCl2, with 3 O at 1.54 Å beneath it as cut"}, "method": {"name": "r²SCAN+U (U = 2.3 eV on Co) on a slab", "program": "dft"}, "notes": ["The cut leaves half of one plane on each side, and a face that ends in a whole plane can have very different values.", "The cut breaks 4.9 Co–Cl (2.52 to 2.53 Å) and 4.9 Co–O (2.10 to 2.11 Å) bonds per nm², for the two new faces together.", "In the slab, the orbitals that have a U started from the crystal's own filling. The free atoms were slightly shaken. The outer ions' other fillings weren't searched, and one may lie lower.", "The slab is bare and stoichiometric. A learned potential (PET-OMat) chose its cut and starting positions, from which r²SCAN+U relaxed it.", "The remaining notes are on the crystal's structure and ground state.", "In our tests on oxides, the gap in r²SCAN with a U missed measured ones by 0.5 eV on average, and was about as often too wide as too narrow.", "r²SCAN+U can choose the wrong magnetic order, or give one to a crystal that really has none."], "caution": "Some of these results are doubtful; see the notes after them.", "structure": {"cell": {"a": 7.261, "b": 13.992, "c": 5.88, "beta": 107.32}, "sites": [["Co", "2a", 0, 0, 0], ["Co", "4h", 0, 0.1285, 0.5], ["Se", "8j", 0.1521, 0.3386, 0.7749], ["Cl", "4i", 0.2103, 0, 0.7482], ["O", "4h", 0, 0.387, 0.5], ["O", "8j", 0.1403, 0.1085, 0.2363], ["O", "8j", 0.1877, 0.2253, 0.7126]], "relaxed_in": "r²SCAN+U (U = 2.3 eV on Co)", "starting_structure": "a calculated one from the Materials Project", "slab": {"atoms": 76, "thickness_A": 14.0, "surface_cell": {"a": 7.26, "b": 11.76, "gamma": 72.7}}}, "values": {"surface_energy_J_per_m2": null, "ionisation_energy_eV": null, "electron_affinity_eV": null}, "ground_state": {"method": "r²SCAN+U", "program": "dft", "energy_above_hull_meV_per_atom": 0, "magnetic_order": "ferrimagnetic"}, "notes_on_the_results": {"notes": ["The slab, or the cell that it's set against, may not have kept the crystal's state of spins and orbitals. So its figures are unreliable, and none is given as a value."], "on_the_method": {"known_error": "None applies, since it gives no value."}}, "run_times": {"this_property": ["The learned potential PET-OMat, first guess at the structure, which DFT may not use (19 atoms): 8 s on 4 vCPUs (Intel Xeon).", "The learned potential PET-OMat, screening and relaxations of candidate slabs, 3 runs (at most 96 atoms): from 97 s (1 face) to 6.6 min (13 faces) on 16 vCPUs, summing to 13 min.", "r²SCAN+U relaxation in a fixed cell, 10 runs (spin-polarised): from 60 s (19 atoms, 54 k-points, 7 steps) to 28 min (95 atoms, 9 k-points, cell with vacuum, 6 steps) on 16 vCPUs, summing to 84 min.", "r²SCAN+U single point, 10 runs (spin-polarised): from 31 s (19 atoms, 54 k-points) to 4.4 min (57 atoms, 12 k-points, cell with vacuum) on 16 vCPUs (Intel Xeon), summing to 21 min.", "r²SCAN+U single point, 2 runs (19 atoms, spin-polarised): 77 s (45 k-points) and 86 s (48 k-points) on 4 vCPUs (Intel Xeon).", "r²SCAN+U single point with band energies, 2 runs (spin-polarised, cell with vacuum): 4.9 min (57 atoms, 12 k-points, bands at 29 k-points) and 5.5 min (95 atoms, 9 k-points, bands at 20 k-points) on 16 vCPUs (Intel Xeon).", "r²SCAN+U single point with band energies, 2 runs (19 atoms, 24 k-points, bands at 1 k-point, spin-polarised): 39 s each on 4 vCPUs (Intel Xeon).", "HSE06 single point with band energies (19 atoms, 24 k-points, bands at 3 k-points, spin-polarised): 2.9 min on 16 vCPUs (Intel Xeon).", "HSE06 single point, with its SCF unconverged, 2 runs (38 atoms, 6 k-points, spin-polarised, cell with vacuum): 7.0 to 15 min each on 16 vCPUs (Intel Xeon).", "Together these used 41 vCPU-hours.", "These runs were for 4 cuts of its faces together."]}}